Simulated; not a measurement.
{"title": "Co-reactant's ligand exchange, on α-cristobalite SiO₂(101) with 4.9 single silanols per nm²: first CoCp₂ binds at O–H and loses Cp as CpH; and in this step H₂O replaces the grafted group's Cp with OH, releasing CpH", "sort": "co-reactant's ligand exchange", "process": "Steps of this sort occur in a co-reactant's half-cycle of atomic layer deposition. These molecules and this surface are one of many combinations that were calculated for comparison, and need not be a working process.", "equation": "O–Co(C₅H₅)* + H₂O → O–Co(OH)* + CpH", "notation": "A star marks what is bound to the surface. The atoms before a grafted atom count the surface's hydrogens that its ligands have taken, and it may be bonded to more. Cp is cyclopentadienyl.", "surface": "α-cristobalite SiO₂(101) with 4.9 single silanols per nm², carrying the product of O–H* + CoCp₂ → O–Co(C₅H₅)* + CpH. As first prepared, its Co atom was bonded to one O and one OH of the face's own", "molecules": ["CoCp₂, bis(cyclopentadienyl)cobalt", "H₂O, water", "CpH, cyclopentadiene"], "series": [{"series": "on several surfaces: first CoCp₂ binds at X–H and loses Cp as CpH; and in this step H₂O replaces the grafted group's Cp with OH, releasing CpH", "what_changes": "the surface", "here": "α-cristobalite SiO₂(101) with 4.9 single silanols per nm²"}, {"series": "on α-cristobalite SiO₂(101) with 4.9 single silanols per nm²: first M(C₅H₅)₂ binds at O–H and loses Cp as CpH; and in this step H₂O replaces the grafted group's Cp with OH, releasing CpH", "what_changes": "the central atom M", "here": "Co"}, {"series": "on α-cristobalite SiO₂(101) with 4.9 single silanols per nm²: first CoL₂ binds at O–H and loses L as HL; and in this step H₂O replaces the grafted group's L with OH, releasing HL", "what_changes": "the ligand L", "here": "Cp"}, {"series": "on α-cristobalite SiO₂(101) with 4.9 single silanols per nm²: first CoCp₂ binds at O–H and loses Cp as CpH; and in this step HY replaces the grafted group's Cp with Y, releasing CpH", "what_changes": "the molecule HY", "here": "H₂O"}, {"series": "on α-cristobalite SiO₂(101) with 4.9 single silanols per nm²: first CoCp₂ binds at O–H and loses Cp as CpH; and in this step H₂O replaces the grafted group's Cp with OH, releasing CpH, with or without a helper, whose own adsorption counts in energies from the gas", "what_changes": "the helping molecule", "here": "none"}], "method": {"slab": "The slab was cut from the bulk crystal, with two sheets of tetrahedra. Its lowest layers are held at the bulk's places, and their cut bonds are capped with H. Its top was annealed with the learned potential PET-MAD-S 1.6, and r²SCAN+rVV10 then chose among several forms. The cell has r²SCAN+rVV10's own lattice constants. For this record DFT relaxed all but the 40 held atoms of the slab's 122 (CoSi₃₂C₅H₂₀O₆₄), in a periodic cell of 12.86 by 12.86 Å at 99° (1.63 nm²) that is 25 Å high.", "dft": "Plane-wave PAW DFT in our DFT code, with a cutoff of 540 eV (around which the plane waves fade out), the Γ point alone, Gaussian smearing of 0.01 eV and a dipole correction. Each gas is one molecule in a box, at the same cutoff. Structures were converged on r²SCAN+rVV10's own forces, to 0.03 eV/Å unless a doubt says otherwise, by our optimiser, in which a learned potential only chooses the next point. Each energy is then a single point with a search for lower electronic states, magnetic ones included. The values in HSE06-D3(BJ), rev-vdW-DF2, RPBE and ωB97M-V are such single points on r²SCAN+rVV10's structures, and not those methods' own minima or saddles. RPBE has no dispersion term, so can put a state that dispersion binds, as it does a large adsorbed molecule, far too high.", "search": "Paths were searched with the potential PET-MAD (PET-MAD-S 1.6, learned from r²SCAN without spin), with D3(BJ) added. From 6 choices of reacting atoms it relaxed 199 poses with the bonds half made, tried to climb from 19 of them to saddles, and drove the bonds from 20 other starts, and found 27 paths, repeats included. The choices were of these sorts: at the grafted Co, with the molecule's hydrogen going straight to the C₅H₅; at the grafted Co, with the molecule's proton passed on by an OH bonded to one Si; at the grafted Co, with the molecule's proton passed on by an OH bonded to one Co and one Si. A second learned potential made 139 further searches for saddles and relaxed 200 poses of the adsorbed gas. The path that is given began as the second potential's proposal. 9 of the lowest paths were then tried in DFT. The record gives one that runs downhill from the gas if there is one, and otherwise the lowest, preferring those without side reactions. Each saddle has a negative curvature in DFT, and was followed down on both sides. A lower path, or another reaction altogether, may exist. Any barrier between the gas and the path's start wasn't searched for in DFT.", "zero_point_terms": "They are harmonic, from the vibrations of 14 atoms at and around the reacting bonds, with all the others held. Each is for r²SCAN+rVV10's own states, and needn't suit a method whose value is between others."}, "known_errors": ["This sort of step missed our check against measurements. Against 4 measured apparent activation energies, of silanes with silica's OH and of water with Al–CH₃, with zero-point terms added, r²SCAN+rVV10 was off by 0.27 eV on average (31% of their mean size), and too low in 2. On the same structures the error was 0.26 eV (30%) in HSE06-D3(BJ), 0.28 eV (33%) in rev-vdW-DF2, 0.48 eV (56%) in RPBE. Of 5 differences over 0.3 eV between those cases, r²SCAN+rVV10 had the right sign in 3, and was off by 0.45 eV (55%) on average. One reference was measured in supercritical CO₂, and one is our slope through two measured rates. No barrier of a metal precursor, or on a nitride, was checked. As a rough test of energies, one molecule's ligand exchanges in r²SCAN+rVV10 released this share of a whole cycle's measured heat, which includes the film's condensation: 72% for Al₂O₃.", "In 97 random steps of this kind, searched with one potential, a second search with twice the tries found a path more than 0.1 eV lower, or one with no barrier, in 16, where barriers averaged 0.9 eV. Three slower ones hadn't ended, and neither search can find a mechanism that wasn't among its routes.", "On our structures, mostly of non-metals, VASP's single points repeated 133 of r²SCAN+rVV10's barriers to 0.008 eV on average (1% of their mean size), and 159 reaction energies to 0.012 eV (1%). A finer k-mesh moved such values by under 0.01 eV on average (under 1%), and by 0.17 eV at most.", "Energies are electronic ones, extrapolated to no smearing, with no zero-point, thermal or entropy terms and no spin–orbit coupling. They hold for this slab and coverage, and the slab's size wasn't varied for this case."], "doubts": ["Some of these results are doubtful; see the notes after them."], "reacting_bonds": {"site_and_mechanism": "at the grafted Co, with the molecule's hydrogen going straight to the C₅H₅", "bonds_to_form": ["H124–C114", "Co112–O123"], "bonds_to_break": ["O123–H124"], "bonds_free_to_break_or_stay": ["Co112–C113", "Co112–C114", "Co112–C115", "Co112–C116", "Co112–C117"]}, "outcome": "One saddle was found on the path. The path's largest rise is from the adsorbed complex to the products apart.", "values": [{"quantity": "barrier", "definition": "The energy of the saddle less that of the adsorbed complex. The path itself starts 0.23 eV above the latter, and no barrier between those two was calculated.", "eV": {"r²SCAN+rVV10": 1.16, "HSE06-D3(BJ)": 0.86, "rev-vdW-DF2": 1.69, "RPBE": 1.34, "ωB97M-V": 1.11}, "agreement": "The slab's 4 methods with dispersion span 0.83 eV, or 72% of r²SCAN+rVV10's value.", "zero_point_term_to_add_eV": {"r²SCAN+rVV10": -0.18}}, {"quantity": "saddle's energy from the gas", "definition": "The energy of the saddle less that of the reactants apart. It's negative where the saddle lies below the gas's level.", "eV": {"r²SCAN+rVV10": 0.28, "HSE06-D3(BJ)": 0.36, "rev-vdW-DF2": 0.39, "RPBE": 0.73, "ωB97M-V": 0.54}, "agreement": "The slab's 4 methods with dispersion agree on the sign, and span 0.26 eV, or 93% of r²SCAN+rVV10's value. RPBE, without dispersion, has the same sign as r²SCAN+rVV10.", "zero_point_term_to_add_eV": {"r²SCAN+rVV10": -0.03}}, {"quantity": "reverse barrier", "definition": "The energy of the saddle less that of the path's end.", "eV": {"r²SCAN+rVV10": 0.41, "HSE06-D3(BJ)": 0.3, "rev-vdW-DF2": 0.45, "RPBE": 0.49, "ωB97M-V": 0.46}, "agreement": "The slab's 4 methods with dispersion span 0.16 eV, or 39% of r²SCAN+rVV10's value.", "zero_point_term_to_add_eV": {"r²SCAN+rVV10": -0.11}}, {"quantity": "largest rise", "definition": "Each method's own largest rise from one state to a later one, between the reactants and the products, among the states that it calculated. In r²SCAN+rVV10 it's from the adsorbed complex to the products apart.", "eV": {"r²SCAN+rVV10": 1.82, "HSE06-D3(BJ)": 1.39, "rev-vdW-DF2": 2.12, "RPBE": 1.34, "ωB97M-V": 1.49}, "agreement": "The slab's 4 methods with dispersion span 0.73 eV, or 40% of r²SCAN+rVV10's value.", "zero_point_term_to_add_eV": {"r²SCAN+rVV10": -0.13}}, {"quantity": "adsorption energy", "definition": "The energy of the adsorbed complex less that of the reactants apart. It's negative where the gas binds, before it reacts. Only places near the reacting sites were searched.", "eV": {"r²SCAN+rVV10": -0.89, "HSE06-D3(BJ)": -0.5, "rev-vdW-DF2": -1.3, "RPBE": -0.6, "ωB97M-V": -0.57}, "agreement": "The slab's 4 methods with dispersion agree on the sign, and span 0.80 eV, or 90% of r²SCAN+rVV10's value. RPBE, without dispersion, has the same sign as r²SCAN+rVV10.", "zero_point_term_to_add_eV": {"r²SCAN+rVV10": 0.15}}, {"quantity": "reaction energy", "definition": "The energy of the products apart less that of the reactants apart. It's negative where the step releases energy. The surface after was relaxed from this path's end, and may not be in its lowest form.", "eV": {"r²SCAN+rVV10": 0.93, "HSE06-D3(BJ)": 0.89, "rev-vdW-DF2": 0.82, "RPBE": 0.56, "ωB97M-V": 0.92}, "agreement": "The slab's 4 methods with dispersion agree on the sign, and span 0.11 eV, or 12% of r²SCAN+rVV10's value. RPBE, without dispersion, has the same sign as r²SCAN+rVV10.", "zero_point_term_to_add_eV": {"r²SCAN+rVV10": 0.02}}, {"quantity": "reaction energy to the lowest product found", "definition": "The same equation's energy, to the lowest product of a separate search over sites and conformers, which a learned potential proposed and DFT relaxed. No path to that product was calculated. This case's series take this value. Its route or site, before it relaxed: at the grafted Co, with the molecule's proton passed on by an OH bonded to one Co and one Si. In it O104 is bonded to H124, Si81 and Co112; Co112 is bonded to O98, O123 and O104; O123 is bonded to H125 and Co112; H124 is bonded to O104.", "eV": {"r²SCAN+rVV10": 0.59, "HSE06-D3(BJ)": 0.54, "rev-vdW-DF2": 0.61, "RPBE": 0.45, "ωB97M-V": 0.58}, "agreement": "The slab's 4 methods with dispersion agree on the sign, and span 0.07 eV, or 12% of r²SCAN+rVV10's value. RPBE, without dispersion, has the same sign as r²SCAN+rVV10."}, {"quantity": "reaction energy before anything leaves", "definition": "The energy of the path's end less that of the reactants apart.", "eV": {"r²SCAN+rVV10": -0.13, "HSE06-D3(BJ)": 0.06, "rev-vdW-DF2": -0.06, "RPBE": 0.25, "ωB97M-V": 0.08}, "agreement": "The slab's 4 methods with dispersion disagree on the sign, and span 0.21 eV, or 162% of r²SCAN+rVV10's value. RPBE, without dispersion, has the opposite sign to r²SCAN+rVV10.", "zero_point_term_to_add_eV": {"r²SCAN+rVV10": 0.08}}, {"quantity": "desorption energy of what leaves", "definition": "The energy of the products apart less that of the path's end. It includes the surface's relaxation afterwards, and no barrier to it was searched for.", "eV": {"r²SCAN+rVV10": 1.07, "HSE06-D3(BJ)": 0.82, "rev-vdW-DF2": 0.88, "RPBE": 0.32, "ωB97M-V": 0.84}, "agreement": "The slab's 4 methods with dispersion agree on the sign, and span 0.25 eV, or 23% of r²SCAN+rVV10's value. RPBE, without dispersion, has the same sign as r²SCAN+rVV10.", "zero_point_term_to_add_eV": {"r²SCAN+rVV10": -0.06}}], "rate_constants": {"about": "log₁₀ of rates in s⁻¹ over one saddle at one site, by harmonic transition-state theory. Each takes its method's energies, and r²SCAN+rVV10's quantum vibrations of the atoms that the zero-point terms cover, with those under 50 cm⁻¹ raised to that. The spread is that of the methods with dispersion. It isn't the whole error, since tunnelling, other paths, anharmonic motion and the other atoms' entropy are left out. None is given where a barrier is too low for the theory, or from a molecule that the method binds by under 3kT. They haven't been checked against measurements, and aren't rates of growth or etching.", "tables": [{"of": "From the gas over the saddle. It's for a free site and an ideal gas at 1 Torr, and holds while adsorbed molecules mostly desorb again. None is given where they would mostly fill the site. The products lie above this saddle, so the whole step can be far slower.", "rates": [{"celsius": 100, "log10_per_second": {"r²SCAN+rVV10": -1.2, "HSE06-D3(BJ)": -2.3, "rev-vdW-DF2": null, "RPBE": -7.4, "ωB97M-V": -4.8}}, {"celsius": 200, "log10_per_second": {"r²SCAN+rVV10": -0.6, "HSE06-D3(BJ)": -1.5, "rev-vdW-DF2": null, "RPBE": -5.5, "ωB97M-V": -3.5}}, {"celsius": 300, "log10_per_second": {"r²SCAN+rVV10": -0.2, "HSE06-D3(BJ)": -0.9, "rev-vdW-DF2": -1.2, "RPBE": -4.2, "ωB97M-V": -2.5}, "spread_in_decades": 2.3}, {"celsius": 400, "log10_per_second": {"r²SCAN+rVV10": 0.1, "HSE06-D3(BJ)": -0.5, "rev-vdW-DF2": -0.7, "RPBE": -3.3, "ωB97M-V": -1.9}, "spread_in_decades": 2.0}]}, {"of": "From the adsorbed complex over the saddle. The molecule can desorb instead, so this doesn't rank gases by how readily they react. The products lie above this saddle, so the whole step can be far slower.", "rates": [{"celsius": 100, "log10_per_second": {"r²SCAN+rVV10": -0.3, "HSE06-D3(BJ)": 3.8, "rev-vdW-DF2": -7.4, "RPBE": -2.7, "ωB97M-V": 0.4}, "spread_in_decades": 11.2}, {"celsius": 200, "log10_per_second": {"r²SCAN+rVV10": 2.6, "HSE06-D3(BJ)": 5.8, "rev-vdW-DF2": -3.0, "RPBE": 0.7, "ωB97M-V": 3.1}, "spread_in_decades": 8.8}, {"celsius": 300, "log10_per_second": {"r²SCAN+rVV10": 4.4, "HSE06-D3(BJ)": 7.1, "rev-vdW-DF2": -0.2, "RPBE": 2.9, "ωB97M-V": 4.9}, "spread_in_decades": 7.3}, {"celsius": 400, "log10_per_second": {"r²SCAN+rVV10": 5.8, "HSE06-D3(BJ)": 8.0, "rev-vdW-DF2": 1.8, "RPBE": 4.5, "ωB97M-V": 6.2}, "spread_in_decades": 6.2}]}, {"of": "Backwards from the path's end over the saddle. The molecule can desorb instead, so this doesn't rank gases by how readily they react.", "rates": [{"celsius": 100, "log10_per_second": {"r²SCAN+rVV10": 8.2, "HSE06-D3(BJ)": 9.8, "rev-vdW-DF2": 7.7, "RPBE": 7.2, "ωB97M-V": 7.6}, "spread_in_decades": 2.2}, {"celsius": 200, "log10_per_second": {"r²SCAN+rVV10": 9.1, "HSE06-D3(BJ)": 10.3, "rev-vdW-DF2": 8.7, "RPBE": 8.3, "ωB97M-V": 8.6}, "spread_in_decades": 1.7}, {"celsius": 300, "log10_per_second": {"r²SCAN+rVV10": 9.7, "HSE06-D3(BJ)": 10.7, "rev-vdW-DF2": 9.3, "RPBE": 9.0, "ωB97M-V": 9.2}, "spread_in_decades": 1.5}, {"celsius": 400, "log10_per_second": {"r²SCAN+rVV10": 10.1, "HSE06-D3(BJ)": 10.9, "rev-vdW-DF2": 9.8, "RPBE": 9.5, "ωB97M-V": 9.7}, "spread_in_decades": 1.2}]}]}, "notes": ["HSE06-D3(BJ)'s values are less sure, since the program warned of the surface before the step (dispersion reference change)."], "states": {"about": "All of these are r²SCAN+rVV10's, unless a key names another method. An atom's number is its place in the cell, and a bonded neighbour is any atom within about 1.3 times the sum of the covalent radii, which at a saddle can be a mere contact. Energies count from the surface before the step, with any arriving gas far away. An imaginary wavenumber is from DFT's curvature along a direction that the optimiser's model gave, so its size is a lower limit. Stiff vibrations are the harmonic ones above 1300 cm⁻¹, of the atoms around the reacting bonds alone. Atoms' moments are Hirshfeld's. A slab's gap and edges are those of the whole thin slab at its k-points, surface states and underside included, so they aren't the material's own. Where a molecule has no bound empty level, its LUMO is a state of its box. The dipole is the whole cell's, and is positive where its positive end is on top.", "in_order": [{"state": "the surface before the step", "is": "a minimum", "lengths_Å": {"Co112–C113": 2.28, "Co112–C114": 2.2, "Co112–C115": 2.14, "Co112–C116": 2.17, "Co112–C117": 2.25}, "bonded_neighbours_Å": {"Co112": "O98 1.88, O104 2.18, C115 2.14, C116 2.17, C114 2.20, C117 2.25, C113 2.28", "C113": "H118 1.08, C117 1.42, C114 1.42, Co112 2.28", "C114": "H119 1.08, C113 1.42, C115 1.42, Co112 2.20", "C115": "H120 1.08, C114 1.42, C116 1.43, Co112 2.14", "C116": "H121 1.08, C117 1.42, C115 1.43, Co112 2.17", "C117": "H122 1.08, C113 1.42, C116 1.42, Co112 2.25"}, "bader_charges_e": {"Co112": 1.15, "C113": -0.1, "C114": -0.13, "C115": -0.15, "C116": -0.14, "C117": -0.13}, "moments_muB": {"cell": 3.0, "Co112": 2.49, "C113": 0.12}, "gap_eV": {"r²SCAN+rVV10": 1.77, "HSE06-D3(BJ)": 3.61}, "band_edges_from_the_vacuum_eV": {"r²SCAN+rVV10": {"highest_filled": -5.12, "lowest_empty": -3.35}, "HSE06-D3(BJ)": {"highest_filled": -5.86, "lowest_empty": -2.25}}, "dipole_e_Å": 0.04}, {"state": "the arriving gas", "is": "a molecule of H₂O", "lengths_Å": {"O123–H124": 0.96}, "stiff_vibrations_per_cm": [1642, 3811, 3913], "bonded_neighbours_Å": {"O123": "H124 0.96, H125 0.96", "H124": "O123 0.96"}, "bader_charges_e": {"O123": -1.13, "H124": 0.57}, "homo_lumo_gap_eV": {"r²SCAN+rVV10": 7.22, "HSE06-D3(BJ)": 7.97}}, {"state": "the adsorbed complex", "is": "a minimum off the path, the lowest that was found with the gas whole, which may lie at another site", "energy_eV": -0.89, "lengths_Å": {"O123–H124": 0.97, "O123–Co112": 1.97, "H125–O104": 1.77}, "bonded_neighbours_Å": {"O104": "H108 0.96, Si81 1.64", "Co112": "O98 1.89, O123 1.97, C116 2.04, C114 2.06, C117 2.07, C113 2.07, C115 2.09", "O123": "H124 0.97, H125 0.98, Co112 1.97", "H124": "O123 0.97", "H125": "O123 0.98"}, "bader_charges_e": {"O104": -1.43, "Co112": 0.99, "O123": -1.21, "H124": 0.63, "H125": 0.64, "sum over the atoms from the gas": 0.06}, "moments_muB": {"cell": 1.0, "Co112": 0.93}, "gap_eV": {"r²SCAN+rVV10": 1.91, "HSE06-D3(BJ)": 3.83}, "dipole_e_Å": 0.2, "other_bonds_since_the_reactants": "O104–Co112 parted"}, {"state": "the path's start", "is": "a minimum", "energy_eV": -0.65, "lengths_Å": {"H124–C114": 3.21, "Co112–O123": 2.08, "O123–H124": 0.96, "Co112–C113": 2.18, "Co112–C114": 2.25, "Co112–C115": 2.35, "Co112–C116": 2.32, "Co112–C117": 2.21}}, {"state": "the saddle", "is": "a saddle", "energy_eV": 0.28, "lengths_Å": {"H124–C114": 1.31, "Co112–O123": 1.88, "O123–H124": 1.35, "Co112–C113": 2.27, "Co112–C114": 2.93, "Co112–C115": 3.35, "Co112–C116": 3.0, "Co112–C117": 2.27}, "angles_deg": {"O123–H124–C114": 154, "Co112–C114–H124": 52, "H124–O123–Co112": 92, "C113–Co112–O123": 85, "C114–Co112–O123": 60, "C115–Co112–O123": 71, "C116–Co112–O123": 95, "C117–Co112–O123": 111}, "imaginary_wavenumber_per_cm": 995, "bonded_neighbours_Å": {"Co112": "O123 1.88, O98 1.89, O104 2.11, C117 2.27, C113 2.27", "C113": "H118 1.08, C117 1.40, C114 1.46, Co112 2.27", "C114": "H119 1.09, H124 1.31, C115 1.45, C113 1.46", "C115": "H120 1.08, C116 1.37, C114 1.45", "C116": "H121 1.08, C115 1.37, C117 1.44", "C117": "H122 1.08, C113 1.40, C116 1.44, Co112 2.27", "O123": "H125 0.97, Co112 1.88", "H124": "C114 1.31"}, "bader_charges_e": {"Co112": 1.3, "C113": -0.13, "C114": -0.17, "C115": -0.04, "C116": -0.1, "C117": -0.16, "O123": -1.19, "H124": 0.4}, "moments_muB": {"cell": 3.0, "Co112": 2.61, "O123": 0.11}, "gap_eV": {"r²SCAN+rVV10": 2.29, "HSE06-D3(BJ)": 4.44}, "dipole_e_Å": 0.05}, {"state": "the path's end", "is": "a minimum", "energy_eV": -0.13, "lengths_Å": {"H124–C114": 1.1, "Co112–O123": 1.82, "O123–H124": 2.42, "Co112–C113": 2.16, "Co112–C114": 3.0, "Co112–C115": 3.37, "Co112–C116": 3.0, "Co112–C117": 2.2}, "bonded_neighbours_Å": {"Co112": "O123 1.82, O98 1.91, O104 2.13, C113 2.16, C117 2.20", "C113": "H118 1.08, C117 1.38, C114 1.50, Co112 2.16", "C114": "H124 1.10, H119 1.10, C115 1.49, C113 1.50", "C115": "H120 1.08, C116 1.35, C114 1.49", "C116": "H121 1.08, C115 1.35, C117 1.46", "C117": "H122 1.09, C113 1.38, C116 1.46, Co112 2.20", "O123": "H125 0.97, Co112 1.82", "H124": "C114 1.10"}, "bader_charges_e": {"Co112": 1.3, "C113": -0.13, "C114": 0.02, "C115": -0.03, "C116": -0.03, "C117": -0.14, "O123": -1.18, "H124": 0.09}, "moments_muB": {"cell": 3.0, "Co112": 2.56, "O123": 0.2}, "gap_eV": {"r²SCAN+rVV10": 2.07, "HSE06-D3(BJ)": 4.19}, "dipole_e_Å": 0.21}, {"state": "the surface after the step", "is": "a minimum", "lengths_Å": {"Co112–O123": 1.78}, "stiff_vibrations_per_cm": [3741], "bonded_neighbours_Å": {"Co112": "O123 1.78, O98 1.84, O104 2.10", "O123": "H125 0.97, Co112 1.78"}, "bader_charges_e": {"Co112": 1.26, "O123": -1.16}, "moments_muB": {"cell": 3.0, "Co112": 2.6, "O123": 0.2, "O98": 0.11}, "gap_eV": {"r²SCAN+rVV10": 1.94, "HSE06-D3(BJ)": 4.45}, "band_edges_from_the_vacuum_eV": {"r²SCAN+rVV10": {"highest_filled": -5.66, "lowest_empty": -3.72}, "HSE06-D3(BJ)": {"highest_filled": -7.01, "lowest_empty": -2.56}}, "dipole_e_Å": -0.3}, {"state": "the leaving gas", "is": "a molecule of C₅H₆", "lengths_Å": {"H124–C114": 1.1}, "bonded_neighbours_Å": {"C113": "H118 1.08, C117 1.35, C114 1.50", "C114": "H124 1.10, H119 1.10, C115 1.50, C113 1.50", "C115": "H120 1.08, C116 1.35, C114 1.50", "C116": "H121 1.08, C115 1.35, C117 1.46", "C117": "H122 1.08, C113 1.35, C116 1.46", "H124": "C114 1.10"}, "bader_charges_e": {"C113": -0.05, "C114": 0.02, "C115": -0.05, "C116": -0.04, "C117": -0.04, "H124": 0.03}, "homo_lumo_gap_eV": {"r²SCAN+rVV10": 4.15, "HSE06-D3(BJ)": 5.0}}]}, "structures": {"about": "Positions in Å of the reacting groups and the atoms that hold them, with the vacuum along +z. The slab is periodic in its plane, so two bonded atoms may be printed a cell apart. The minima and saddles are r²SCAN+rVV10's.", "the path's start": "O98 1.48 11.52 13.79; O104 4.70 11.64 14.18; Co112 2.63 11.37 15.34; C113 1.50 12.63 16.72; C114 1.74 11.41 17.41; C115 3.14 11.31 17.64; C116 3.76 12.43 17.06; C117 2.76 13.26 16.49; H118 0.53 13.01 16.43; H119 0.99 10.71 17.74; H120 3.64 10.49 18.14; H121 4.82 12.65 17.07; H122 2.91 14.20 15.99; O123 3.11 9.35 15.18; H124 3.04 8.84 15.99; H125 3.88 9.00 14.69", "the saddle": "O98 1.45 11.50 13.76; O104 4.73 11.66 14.18; Co112 2.86 11.09 14.95; C113 2.34 11.56 17.11; C114 3.23 10.64 17.82; C115 4.52 11.30 17.84; C116 4.47 12.44 17.08; C117 3.11 12.61 16.61; H118 1.27 11.46 17.04; H119 2.88 10.03 18.65; H120 5.41 10.90 18.32; H121 5.29 13.12 16.89; H122 2.74 13.48 16.09; O123 3.17 9.34 15.58; H124 3.36 9.78 16.85; H125 3.87 8.84 15.14", "the path's end": "O98 1.41 11.53 13.77; O104 4.70 11.65 14.18; Co112 2.80 11.25 15.05; C113 1.96 12.20 16.80; C114 2.45 11.47 18.02; C115 3.85 11.94 18.17; C116 4.16 12.82 17.20; C117 2.99 13.01 16.34; H118 0.92 12.27 16.51; H119 1.83 11.73 18.89; H120 4.53 11.57 18.93; H121 5.11 13.31 17.05; H122 2.89 13.79 15.59; O123 3.17 9.61 15.75; H124 2.40 10.38 17.90; H125 3.63 8.99 15.16"}, "notes_on_the_results": {"doubts": ["The path was built on another form of the surface, to which the potential relaxed it. In DFT that lies 0.20 eV above the prepared one, whose place it takes as the reference.", "The search met a form of the surface 0.18 eV below the one that it began from, and energies count from the lower. A state that doesn't share that form may be too high by about as much.", "The total spin changes between the reactants apart and the adsorbed complex. The crossing between the spin states wasn't calculated, and may lie higher or slow the step.", "The program warned of the electronic state or energy of the adsorbed complex (changed spin)."]}, "run_times": ["search for the lowest product with the learned potential PET-MAD and D3(BJ), 2 runs (125 to 133 atoms): 395 to 403 s each on 16 vCPUs (Intel Xeon).", "first guesses at the step's saddles with the learned potential PET-MAD and D3(BJ), 2 runs (125 to 133 atoms): 310 to 415 s each on 16 vCPUs (Intel Xeon).", "relaxations with a learned potential, and not DFT, 3 runs (114 to 125 atoms): 37 to 65 s each on one shared H100.", "checks of the proposed structures with the learned potential PET-MAD and D3(BJ), 3 runs (125 to 133 atoms): 76 to 509 s each on 8 vCPUs (AMD EPYC).", "r²SCAN+rVV10 relaxation in our DFT code, with the learned potential PET-MAD choosing the steps, 17 runs (112 to 125 atoms): 32 to 757 s each on 16 vCPUs (AMD EPYC, Intel Xeon).", "r²SCAN+rVV10 single point in our DFT code, with a search for lower electronic states, 20 runs (112 to 125 atoms): 43 to 666 s each on 16 vCPUs (AMD EPYC, Intel Xeon).", "r²SCAN+rVV10 relaxation of a molecule in our DFT code, with the learned potential PET-MAD choosing the steps (21 atoms): 61 s on 16 vCPUs (AMD EPYC).", "r²SCAN+rVV10 single point of a molecule in our DFT code, with a search for lower electronic states (21 atoms): 43 s on 16 vCPUs (Intel Xeon).", "search for the step's paths with the learned potential PET-MAD and D3(BJ) (125 atoms): 6,269 s on 16 vCPUs (AMD EPYC).", "searches for saddles and their ends with a learned potential, and not DFT, 3 runs (125 atoms): 20 to 653 s each on one shared H100.", "turning groups about their bonds, with no energies: 2 s on 4 vCPUs (AMD EPYC).", "r²SCAN+rVV10 relaxation of a molecule in our DFT code, with the learned potential PET-MAD choosing the steps, 3 runs (3 to 11 atoms): 12 to 35 s each on 8 vCPUs (AMD EPYC, Intel Xeon).", "r²SCAN+rVV10 single point of a molecule in our DFT code, with a search for lower electronic states, 3 runs (3 to 11 atoms): 15 to 64 s each on 8 vCPUs (AMD EPYC, Intel Xeon).", "r²SCAN+rVV10 search for saddles and their ends in our DFT code, with the learned potential PET-MAD choosing the steps (125 atoms): 4,578 s on 16 vCPUs (AMD EPYC).", "rev-vdW-DF2 single point in our DFT code, with a search for lower electronic states, 2 runs (114 to 122 atoms): 68 to 118 s each on 16 vCPUs (AMD EPYC).", "RPBE single point in our DFT code, with a search for lower electronic states, 2 runs (114 to 122 atoms): 60 to 93 s each on 16 vCPUs (AMD EPYC).", "HSE06-D3(BJ) single point in our DFT code, with a search for lower electronic states (114 atoms): 17 s on one H200.", "ωB97M-V single point in our DFT code, with a search for lower electronic states (114 atoms): 51 s on one H200.", "rev-vdW-DF2 single point of a molecule in our DFT code, with a search for lower electronic states, 2 runs (3 to 11 atoms): 11 to 24 s each on 8 vCPUs (AMD EPYC).", "RPBE single point of a molecule in our DFT code, with a search for lower electronic states, 2 runs (3 to 11 atoms): 6 to 13 s each on 8 vCPUs (AMD EPYC, Intel Xeon).", "HSE06-D3(BJ) single point of a molecule in our DFT code, with a search for lower electronic states, 2 runs (3 to 11 atoms): 12 to 32 s each on 8 vCPUs (AMD EPYC).", "ωB97M-V single point of a molecule in our DFT code, with a search for lower electronic states, 2 runs (3 to 11 atoms): 34 to 107 s each on 8 vCPUs (AMD EPYC, Intel Xeon).", "HSE06-D3(BJ) single point in our DFT code, with a search for lower electronic states (122 atoms): 25 s on one H100.", "ωB97M-V single point in our DFT code, with a search for lower electronic states (122 atoms): 63 s on one H100.", "rev-vdW-DF2 single points on 4 structures in our DFT code, with a search for lower electronic states (125 atoms): 422 s on 16 vCPUs (AMD EPYC).", "RPBE single points on 4 structures in our DFT code, with a search for lower electronic states (125 atoms): 235 s on 16 vCPUs (AMD EPYC).", "HSE06-D3(BJ) single points on 4 structures in our DFT code, with a search for lower electronic states (125 atoms): 99 s on one H200.", "ωB97M-V single points on 4 structures in our DFT code, with a search for lower electronic states (125 atoms): 227 s on one H200.", "r²SCAN+rVV10 force constants by finite differences in our DFT code, 5 runs (114 to 125 atoms): 741 to 2,546 s each on 16 vCPUs (AMD EPYC, Intel Xeon).", "r²SCAN+rVV10 force constants by finite differences in our DFT code, 2 runs (3 to 11 atoms): 35 to 301 s each on 8 vCPUs (AMD EPYC, Intel Xeon)."]}